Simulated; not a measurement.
{"title": "H₂O breaking the Si–Ge back bond of (*Ge)₂(*GeH)Si(OH), with a second H₂O as the proton's relay, on Si₀.₅Ge₀.₅(100), with OH on each dimer's Si and H on its Ge, on alternate sides of the row, at site 4", "sort": "cleavage of a back bond", "process": "chemical etching, by neutral molecules or atoms in a vacuum, with no ions, light or solvent", "equation": "(*Ge)₂(*GeH)Si(OH) + H₂O(g) + H₂O(g) → (*Ge)(*GeH)Si(OH)₂ + *GeH + H₂O(g)", "notation": "A star marks an atom that is bound to the rest of the solid, a dot a dangling bond, and (g) one molecule or atom in the gas.", "surface": "Si₀.₅Ge₀.₅(100), with OH on each dimer's Si and H on its Ge, on alternate sides of the row.", "molecules": ["H₂O, water"], "series": [{"series": "A molecule breaks one of a surface atom's bonds (the proton's relay: H₂O; the surface: Si₀.₅Ge₀.₅(100), with OH on each dimer's Si and H on its Ge, on alternate sides of the row; the site: 4; the bond: to *Ge (a back bond); the atom's end groups: (OH); the atom's bonds to the solid: 3)", "what_changes": "the etchant", "here": "H₂O"}, {"series": "A molecule breaks one of a surface atom's bonds (the etchant: H₂O; the surface: Si₀.₅Ge₀.₅(100), with OH on each dimer's Si and H on its Ge, on alternate sides of the row; the site: 4; the bond: to *Ge (a back bond); the atom's end groups: (OH); the atom's bonds to the solid: 3)", "what_changes": "the proton's relay", "here": "H₂O"}, {"series": "A molecule breaks one of a surface atom's bonds (the etchant: H₂O; the proton's relay: H₂O; the surface: Si₀.₅Ge₀.₅(100), with OH on each dimer's Si and H on its Ge, on alternate sides of the row; the site: 4; the atom's end groups: (OH); the atom's bonds to the solid: 3; the kind of bond: one to the solid)", "what_changes": "the bond", "here": "to *Ge (a back bond)"}, {"series": "A molecule breaks one of a surface atom's bonds (the etchant: H₂O; the proton's relay: H₂O; the atom's end groups: (OH); the atom's bonds to the solid: 3; the kind of bond: one to the solid)", "what_changes": "the surface and its site, and where an atom has unlike bonds the one that breaks", "here": "Si₀.₅Ge₀.₅(100), with OH on each dimer's Si and H on its Ge, on alternate sides of the row; site 4; (*Ge)₂(*GeH)Si(OH); bond to *Ge (a back bond)"}], "method": {"slab": "The slab was cut from the bulk crystal, with 7 atomic layers and an H-capped back. The lowest 2 layers and their H are held. The best arrangements from annealing with the learned potential PET-MAD-S were at most 0.01 eV lower in DFT. For this record DFT relaxed all but the 32 held atoms of the slab's 84 (Ge₂₈Si₂₈H₂₄O₄), in a periodic cell of 11.07 by 11.07 Å at 90° (1.22 nm²) that is 27.5 Å high. The cell's sides and the held atoms' places were set beforehand, with our DFT code, another plane-wave PAW code.", "dft": "Plane-wave PAW DFT in VASP 6.6.1, with a cutoff of 500 eV, a 2×2 mesh of k-points shifted from Γ by 0.5 and 0.5 of a step, Gaussian smearing of 0.01 eV and a dipole correction. Each gas is one molecule in a box, at the same cutoff. The PAW datasets are VASP's Ge_GW, Ge_d, H_GW, O_GW_new and Si, whose projectors are applied in real space on slabs. Of an element's two, the one with the d shell as valence is for its atoms in the bonds that the search named, those that leave, those bound to N, O or F before the step, and a gas's. Structures were converged on r²SCAN+rVV10's own forces, to 0.03 eV/Å unless a doubt says otherwise, by our optimiser, in which a learned potential only chooses the next point. Each energy is then a single point from a fresh start, with its total moment held at a whole number. Where a closed shell on a slab had orbitals that polarise easily, or a narrow gap, a start with opposed moments was tried too, and a triplet if that won, if the gap was narrow or, in r²SCAN+rVV10, if one atom had filled and empty levels close together. A molecule with a small gap was tried at other total moments. Other methods began from r²SCAN+rVV10's moments, and on a slab kept an open shell's total. The lowest state is given, and that search can miss a lower one. The values in HSE06-D3(BJ), rev-vdW-DF2 and RPBE are such single points on r²SCAN+rVV10's structures, and not those methods' own minima or saddles. RPBE has no dispersion term, so can put a state that dispersion binds, as it does a large adsorbed molecule, far too high. Short launches in RPBE start each run, seed its spins, and print the charges of r²SCAN+rVV10's orbitals, which they then hold still. Their energies and forces, of which VASP can warn, aren't used. HSE06's exact exchange is on VASP's coarser grid (PRECFOCK = Fast), which by an estimate puts about 1% of such cases off by 0.02 to 0.05 eV, or over 10% of a small value.", "search": "Paths were searched with the potential PET-MAD (PET-MAD-S 1.6, learned from r²SCAN without spin), with D3(BJ) added. From 2 choices of reacting atoms it relaxed 179 poses with the bonds half made, tried to climb from 26 of them to saddles, and drove the bonds from 16 other starts, and found 16 paths, repeats included. 6 of the lowest paths were then tried in DFT. The record gives one that runs downhill from the gas if there is one, and otherwise the lowest, preferring those without side reactions. Each saddle has a negative curvature in DFT, and was followed down on both sides. A lower path, or another reaction altogether, may exist. Any barrier between the gas and the path's start wasn't searched for in DFT. Beside those counts, a second search from 40 new starts, with another learned potential, offered DFT two further paths. The path that is given came from it. The lowest product was also sought by a second search, from new starts. Adsorbed forms were then sought again, by 236 relaxations on PET-MAD, this time also keeping those in which a proton passes to a base. DFT relaxed none of the new forms.", "clusters": "A value “on a cluster” is the slab's in HSE06-D3(BJ), plus the named method's less HSE06-D3(BJ)'s on H20Ge4O3Si5, which is cut from each structure around the reacting atoms, with H on its 13 cut bonds. A gas is its own cluster. Those runs are PySCF's, all-electron and scalar-relativistic (X2C), with density fitting and no counterpoise correction. The functionals are in x2c-TZVPPall with added diffuse functions, and the VV10 and rVV10 terms are evaluated on densities that were converged without them. Whatever the cluster leaves out, such as most of a molecule's binding by dispersion, stays the hybrid's. As a test of the cut, the change from r²SCAN+rVV10 to HSE06-D3(BJ) in the barrier differs by 0.00 eV between cluster and slab, or 0% of that value. In six steps of deposition, ωB97M-V's values on a cluster lay a mean 0.07 eV (6%) from its values on the whole slab in our DFT code, mostly binding more, and 0.19 eV (25%) for one adsorption.", "zero_point_terms": "They are harmonic, from the vibrations of 17 atoms at and around the reacting bonds, with all the others held. DFT's are from central differences of 0.03 Å, which soften the turning of an X–H, so that a free H₂'s or HF's reads up to about 200i cm⁻¹. "}, "known_errors": ["Where 17 saddles from the same search were set against experiments, mostly for small molecules on silicon and metals, r²SCAN+rVV10's energy from the gas was off by 0.38 eV on average (70% of their mean size), and too low in 16. Against seven measured activation energies of eliminations from silanes, halodisilanes and germanes in the gas, r²SCAN+rVV10 with zero-point terms was off by 0.18 eV on average (8%), and missed our mark on the changes between like reactions (0.28 eV off, or about 100% of their mean size). On those molecules ωB97M-V (7%) and CCSD(T) (5%) met our marks. The highest step of one atom's removal didn't predict the measured activation energies of eight whole etches of Si and SiO₂, and missed our mark. Three of those, all by halogens or their atoms, had a stage for which no path to a stable product was found, and the other five were off by 0.8 eV on average (about 80%). These checks, and any counts of repeated searches, are from calculations in our DFT code, another code. The quickest 26 of 28 steps that were searched afresh in both codes had the same sort of outcome, though in one a search found only a part of the path. Their r²SCAN+rVV10 barriers and other energies differed by a mean 0.018 eV (under 2%), and by at most 0.05 eV but for two reaction energies (0.13 and 0.28 eV), whose searches probably found different products. The other 2 weren't compared.", "In a random 44 steps with a whole barrier, a harder search from another seed moved that by a mean 0.04 eV (3%), and lowered no highest saddle by over 0.05 eV, but in two it found only a barrier 0.3 or 0.5 eV (5 or 48%) higher. Of eight with a partial or stray path, it lowered one by 1.05 eV (75% of those barriers' mean). Of 11 with no barrier, it gave a saddle in one. ", "Energies are electronic ones, extrapolated to no smearing, with no zero-point, thermal or entropy terms and no spin–orbit coupling. They hold for this slab and coverage, and the slab's size wasn't varied for this case.", "A lower adsorbed form may still lie nearby. "], "doubts": ["The alloy is one random arrangement, with each layer half Ge and every dimer Si–Ge, whereas Ge gathers at a real face."], "reacting_bonds": {"mechanism_searched": "The reacting Si atom gains OH, and the Ge atom from which it parts gains H. The proton goes by way of a second H₂O, which takes it and gives up one of its own.", "site_and_mechanism": "by a relay", "bonds_to_form": ["Si53–O85", "O88–H86", "Ge45–H89"], "bonds_to_break": ["O85–H86", "O88–H89", "Si53–Ge45"]}, "outcome": "One saddle was found on the path.", "values": [{"quantity": "barrier", "definition": "The energy of the saddle less that of the adsorbed complex. The path itself starts 0.29 eV above the latter, and no barrier between those two was calculated.", "eV": {"r²SCAN+rVV10": 1.58, "HSE06-D3(BJ)": 1.76, "rev-vdW-DF2": 1.51, "RPBE": 1.84, "ωB97M-V on a cluster": 1.75}, "agreement": "The slab's 3 methods with dispersion span 0.25 eV, or 16% of r²SCAN+rVV10's value.", "zero_point_term_to_add_eV": {"r²SCAN+rVV10": -0.13}}, {"quantity": "saddle's energy from the gas", "definition": "The energy of the saddle less that of the reactants apart. It's negative where the saddle lies below the gas's level.", "eV": {"r²SCAN+rVV10": 0.22, "HSE06-D3(BJ)": 0.5, "rev-vdW-DF2": 0.24, "RPBE": 1.27, "ωB97M-V on a cluster": 0.52}, "agreement": "The slab's 3 methods with dispersion agree on the sign, and span 0.28 eV, or 127% of r²SCAN+rVV10's value. RPBE, without dispersion, has the same sign as r²SCAN+rVV10.", "zero_point_term_to_add_eV": {"r²SCAN+rVV10": 0.07}}, {"quantity": "reverse barrier", "definition": "The energy of the saddle less that of the path's end.", "eV": {"r²SCAN+rVV10": 1.19, "HSE06-D3(BJ)": 1.24, "rev-vdW-DF2": 1.06, "RPBE": 1.11, "ωB97M-V on a cluster": 1.45}, "agreement": "The slab's 3 methods with dispersion span 0.18 eV, or 15% of r²SCAN+rVV10's value.", "zero_point_term_to_add_eV": {"r²SCAN+rVV10": -0.04}}, {"quantity": "adsorption energy", "definition": "The energy of the adsorbed complex less that of the reactants apart. It's negative where the gas binds, before it reacts. Only places near the reacting sites were searched.", "eV": {"r²SCAN+rVV10": -1.35, "HSE06-D3(BJ)": -1.26, "rev-vdW-DF2": -1.28, "RPBE": -0.57, "ωB97M-V on a cluster": -1.23}, "agreement": "The slab's 3 methods with dispersion agree on the sign, and span 0.09 eV, or 7% of r²SCAN+rVV10's value. RPBE, without dispersion, has the same sign as r²SCAN+rVV10.", "zero_point_term_to_add_eV": {"r²SCAN+rVV10": 0.2}}, {"quantity": "reaction energy", "definition": "The energy of the products apart less that of the reactants apart. It's negative where the step releases energy. The surface after was relaxed from this path's end, and may not be in its lowest form.", "eV": {"r²SCAN+rVV10": -0.44, "HSE06-D3(BJ)": -0.26, "rev-vdW-DF2": -0.34, "RPBE": 0.15, "ωB97M-V on a cluster": -0.43}, "agreement": "The slab's 3 methods with dispersion agree on the sign, and span 0.18 eV, or 41% of r²SCAN+rVV10's value. RPBE, without dispersion, has the opposite sign to r²SCAN+rVV10.", "zero_point_term_to_add_eV": {"r²SCAN+rVV10": 0.01}}, {"quantity": "reaction energy to the lowest product found", "definition": "The same equation's energy, to the lowest product of a separate search over sites and conformers, which a learned potential proposed and DFT relaxed. No path to that product was calculated. This case's series take this value. Its route or site: by a relay. In it Ge45 is bonded to H89, Si37, Si40 and Ge52; Si53 is bonded to O85, O79, Ge50 and Ge46; O85 is bonded to H87 and Si53; H89 is bonded to Ge45.", "eV": {"r²SCAN+rVV10": -0.55, "HSE06-D3(BJ)": -0.35, "rev-vdW-DF2": -0.43, "RPBE": 0.05}, "agreement": "The slab's 3 methods with dispersion agree on the sign, and span 0.20 eV, or 36% of r²SCAN+rVV10's value. RPBE, without dispersion, has the opposite sign to r²SCAN+rVV10."}, {"quantity": "reaction energy before anything leaves", "definition": "The energy of the path's end less that of the reactants apart.", "eV": {"r²SCAN+rVV10": -0.97, "HSE06-D3(BJ)": -0.74, "rev-vdW-DF2": -0.82, "RPBE": 0.16, "ωB97M-V on a cluster": -0.92}, "agreement": "The slab's 3 methods with dispersion agree on the sign, and span 0.23 eV, or 24% of r²SCAN+rVV10's value. RPBE, without dispersion, has the opposite sign to r²SCAN+rVV10.", "zero_point_term_to_add_eV": {"r²SCAN+rVV10": 0.11}}, {"quantity": "desorption energy of what leaves", "definition": "The energy of the products apart less that of the path's end. It includes the surface's relaxation afterwards, and no barrier to it was searched for.", "eV": {"r²SCAN+rVV10": 0.53, "HSE06-D3(BJ)": 0.48, "rev-vdW-DF2": 0.49, "RPBE": -0.01, "ωB97M-V on a cluster": 0.5}, "agreement": "The slab's 3 methods with dispersion agree on the sign, and span 0.05 eV, or 9% of r²SCAN+rVV10's value.", "zero_point_term_to_add_eV": {"r²SCAN+rVV10": -0.1}}], "rate_constants": {"about": "log₁₀ of rates in s⁻¹ over one saddle at one site, by harmonic transition-state theory. Each takes its method's energies, and r²SCAN+rVV10's quantum vibrations of the atoms that the zero-point terms cover, with those under 50 cm⁻¹ raised to that. The spread is that of the methods with dispersion. It isn't the whole error, since tunnelling, other paths, anharmonic motion and the other atoms' entropy are left out. None is given where a barrier is too low for the theory, or from a molecule that the method binds by under 3kT. They haven't been checked against measurements, and aren't rates of growth or etching.", "tables": [{"of": "From the adsorbed complex over the saddle. The molecule can desorb instead, so this doesn't rank gases by how readily they react.", "rates": [{"celsius": 25, "log10_per_second": {"r²SCAN+rVV10": -12.8, "HSE06-D3(BJ)": -15.9, "rev-vdW-DF2": -11.7, "RPBE": -17.2, "ωB97M-V on a cluster": -15.7}, "spread_in_decades": 4.2}, {"celsius": 250, "log10_per_second": {"r²SCAN+rVV10": -2.5, "HSE06-D3(BJ)": -4.3, "rev-vdW-DF2": -1.9, "RPBE": -5.0, "ωB97M-V on a cluster": -4.1}, "spread_in_decades": 2.4}, {"celsius": 600, "log10_per_second": {"r²SCAN+rVV10": 3.0, "HSE06-D3(BJ)": 1.9, "rev-vdW-DF2": 3.4, "RPBE": 1.5, "ωB97M-V on a cluster": 2.0}, "spread_in_decades": 1.5}]}, {"of": "Backwards from the path's end over the saddle. The molecule can desorb instead, so this doesn't rank gases by how readily they react.", "rates": [{"celsius": 25, "log10_per_second": {"r²SCAN+rVV10": -7.0, "HSE06-D3(BJ)": -7.8, "rev-vdW-DF2": -4.8, "RPBE": null, "ωB97M-V on a cluster": -11.3}, "spread_in_decades": 6.5}, {"celsius": 250, "log10_per_second": {"r²SCAN+rVV10": 1.3, "HSE06-D3(BJ)": 0.9, "rev-vdW-DF2": 2.6, "RPBE": null, "ωB97M-V on a cluster": -1.1}, "spread_in_decades": 3.7}, {"celsius": 600, "log10_per_second": {"r²SCAN+rVV10": 5.7, "HSE06-D3(BJ)": 5.4, "rev-vdW-DF2": 6.4, "RPBE": null, "ωB97M-V on a cluster": 4.2}, "spread_in_decades": 2.2}]}]}, "states": {"about": "All of these are r²SCAN+rVV10's, unless a key names another method. An atom's number is its place in the cell, and a bonded neighbour is any atom within about 1.3 times the sum of the covalent radii, which at a saddle can be a mere contact. Energies count from the surface before the step, with any arriving gas far away. An imaginary wavenumber is from DFT's curvature along a direction that the optimiser's model gave, so its size is roughly a lower limit. Stiff vibrations are the harmonic ones above 1300 cm⁻¹, of the atoms around the reacting bonds alone. A slab's gap and edges are those of the whole thin slab at its k-points, surface states and underside included, so they aren't the material's own. Those points omit Γ, so they can overstate even the slab's gap, and serve only to compare states. Where a molecule has no bound empty level, its LUMO is a state of its box. The dipole is the whole cell's, and is positive where its positive end is on top. Bader's charges are left out where their basins were doubtful, and on a slab with covalent bonds between like atoms, where their signs can mislead. Hirshfeld's are on another scale, and are usually several times smaller. ", "in_order": [{"state": "the surface before the step", "is": "a minimum", "lengths_Å": {"Si53–Ge45": 2.39}, "stiff_vibrations_per_cm": [2057, 2065, 3806], "bonded_neighbours_Å": {"Ge45": "Si53 2.39, Si37 2.41, Si40 2.43, Ge52 2.45", "Si53": "O79 1.66, Ge46 2.39, Ge45 2.39, Ge50 2.46"}, "hirshfeld_charges_e": {"Ge45": -0.01, "Si53": 0.18}, "gap_eV": {"r²SCAN+rVV10": 1.49, "HSE06-D3(BJ)": 1.89}, "band_edges_from_the_vacuum_eV": {"r²SCAN+rVV10": {"highest_filled": -4.73, "lowest_empty": -3.24}, "HSE06-D3(BJ)": {"highest_filled": -4.99, "lowest_empty": -3.1}}, "dipole_e_Å": 0.22}, {"state": "the first arriving gas", "is": "a molecule of H₂O", "lengths_Å": {"O85–H86": 0.96}, "stiff_vibrations_per_cm": [1629, 3778, 3882], "bonded_neighbours_Å": {"O85": "H86 0.96, H87 0.96", "H86": "O85 0.96"}, "hirshfeld_charges_e": {"O85": -0.31, "H86": 0.15}, "homo_lumo_gap_eV": {"r²SCAN+rVV10": 7.19, "HSE06-D3(BJ)": 7.95}}, {"state": "the second arriving gas", "is": "a molecule of H₂O", "lengths_Å": {"O88–H89": 0.96}, "stiff_vibrations_per_cm": [1629, 3778, 3882], "bonded_neighbours_Å": {"O88": "H89 0.96, H90 0.96", "H89": "O88 0.96"}, "hirshfeld_charges_e": {"O88": -0.31, "H89": 0.15}, "homo_lumo_gap_eV": {"r²SCAN+rVV10": 7.19, "HSE06-D3(BJ)": 7.95}}, {"state": "the adsorbed complex", "is": "a minimum off the path, the lowest that was found with the gas whole, which may lie at another site", "energy_eV": -1.35, "lengths_Å": {"O88–H86": 3.05, "O85–H86": 0.98, "O88–H89": 0.97, "O88–H80": 1.73, "O85–H83": 1.81}, "bonded_neighbours_Å": {"H80": "O79 0.99", "H83": "O82 0.98", "O85": "H87 0.96, H86 0.98", "H86": "O85 0.98", "O88": "H89 0.97, H90 0.97", "H89": "O88 0.97"}, "hirshfeld_charges_e": {"H80": 0.12, "H83": 0.11, "O85": -0.25, "H86": 0.12, "O88": -0.25, "H89": 0.13}, "gap_eV": {"r²SCAN+rVV10": 1.48, "HSE06-D3(BJ)": 1.88}, "dipole_e_Å": 0.2}, {"state": "the path's start", "is": "a minimum", "energy_eV": -1.07, "lengths_Å": {"Si53–O85": 3.73, "O88–H86": 2.04, "Ge45–H89": 3.67, "O85–H86": 0.97, "O88–H89": 0.97, "Si53–Ge45": 2.4}}, {"state": "the saddle", "is": "a saddle", "energy_eV": 0.22, "lengths_Å": {"Si53–O85": 1.7, "O88–H86": 1.0, "Ge45–H89": 1.85, "O85–H86": 1.62, "O88–H89": 1.18, "Si53–Ge45": 3.43}, "angles_deg": {"H86–O85–Si53": 129, "Ge45–Si53–O85": 76, "O85–H86–O88": 146, "H89–O88–H86": 94, "O88–H89–Ge45": 165, "Si53–Ge45–H89": 65}, "imaginary_wavenumber_per_cm": 532, "stiff_vibrations_per_cm": [1529, 1536, 2006, 2054, 3083, 3467, 3687, 3762], "bonded_neighbours_Å": {"Ge45": "H89 1.85, Si37 2.40, Si40 2.43, Ge52 2.46", "Si53": "O79 1.68, O85 1.70, Ge50 2.41, Ge46 2.46", "O85": "H87 0.97, Si53 1.70", "H86": "O88 1.00", "O88": "H90 0.98, H86 1.00, H89 1.18", "H89": "O88 1.18, Ge45 1.85"}, "hirshfeld_charges_e": {"Ge45": -0.08, "Si53": 0.29, "O85": -0.25, "H86": 0.14, "O88": -0.12, "H89": 0.06}, "gap_eV": {"r²SCAN+rVV10": 1.34, "HSE06-D3(BJ)": 1.72}, "dipole_e_Å": 0.59}, {"state": "the path's end", "is": "a minimum", "energy_eV": -0.97, "lengths_Å": {"Si53–O85": 1.67, "O88–H86": 0.97, "Ge45–H89": 1.54, "O85–H86": 1.92, "O88–H89": 2.87, "Si53–Ge45": 3.66}, "stiff_vibrations_per_cm": [1590, 2024, 2059, 2078, 3625, 3684, 3751, 3790], "bonded_neighbours_Å": {"Ge45": "H89 1.54, Si37 2.39, Si40 2.40, Ge52 2.43", "Si53": "O85 1.67, O79 1.68, Ge50 2.42, Ge46 2.46", "O85": "H87 0.96, Si53 1.67", "H86": "O88 0.97", "O88": "H90 0.97, H86 0.97", "H89": "Ge45 1.54"}, "hirshfeld_charges_e": {"Ge45": 0.06, "Si53": 0.31, "O85": -0.26, "H86": 0.11, "O88": -0.27, "H89": -0.08}, "gap_eV": {"r²SCAN+rVV10": 1.62, "HSE06-D3(BJ)": 2.02}, "dipole_e_Å": 0.39}, {"state": "the surface after the step", "is": "a minimum", "lengths_Å": {"Si53–O85": 1.65, "Ge45–H89": 1.54, "Si53–Ge45": 3.67}, "stiff_vibrations_per_cm": [2059, 2062, 2088, 3724, 3810], "bonded_neighbours_Å": {"Ge45": "H89 1.54, Si37 2.38, Si40 2.40, Ge52 2.43", "Si53": "O85 1.65, O79 1.68, Ge50 2.42, Ge46 2.46", "O85": "H87 0.96, Si53 1.65", "H89": "Ge45 1.54"}, "hirshfeld_charges_e": {"Ge45": 0.04, "Si53": 0.31, "O85": -0.29, "H89": -0.08}, "gap_eV": {"r²SCAN+rVV10": 1.62, "HSE06-D3(BJ)": 2.03}, "band_edges_from_the_vacuum_eV": {"r²SCAN+rVV10": {"highest_filled": -4.64, "lowest_empty": -3.01}, "HSE06-D3(BJ)": {"highest_filled": -4.91, "lowest_empty": -2.88}}, "dipole_e_Å": 0.29}, {"state": "the leaving gas", "is": "a molecule of H₂O", "lengths_Å": {"O88–H86": 0.96}, "stiff_vibrations_per_cm": [1629, 3779, 3883], "bonded_neighbours_Å": {"H86": "O88 0.96", "O88": "H86 0.96, H90 0.96"}, "hirshfeld_charges_e": {"H86": 0.15, "O88": -0.31}, "homo_lumo_gap_eV": {"r²SCAN+rVV10": 7.2, "HSE06-D3(BJ)": 7.96}}]}, "structures": {"about": "Positions in Å of the reacting groups and the atoms that hold them, with the vacuum along +z. The minima and saddles are r²SCAN+rVV10's. The slab is periodic in its plane, so two bonded atoms may be printed a cell apart.", "the path's start": "Si37 8.29 5.53 12.39; Si40 11.11 2.77 12.57; Ge45 9.65 4.21 13.89; Ge46 12.37 7.00 13.90; Ge50 8.81 7.77 15.13; Ge52 7.77 3.26 15.13; Si53 10.56 6.05 15.12; O79 11.02 5.63 16.69; O85 8.32 5.10 17.95; H86 8.82 4.26 17.94; H87 9.02 5.76 17.88; O88 10.44 3.03 17.77; H89 10.91 3.74 17.30; H90 10.68 2.21 17.32", "the saddle": "Si37 8.37 5.55 12.43; Si40 11.05 2.75 12.49; Ge45 9.77 4.27 13.89; Ge46 12.28 7.01 14.13; Ge50 8.59 8.02 15.19; Ge52 7.83 3.30 15.08; Si53 10.60 6.91 15.92; O79 11.05 8.09 17.02; O85 10.43 5.60 16.99; H86 10.99 4.08 16.86; H87 10.30 5.95 17.88; O88 11.42 3.41 16.26; H89 10.92 3.85 15.28; H90 11.12 2.49 16.42", "the path's end": "Si37 8.29 5.55 12.35; Si40 11.11 2.71 12.53; Ge45 9.60 4.12 13.74; Ge46 12.33 7.02 14.09; Ge50 8.66 7.97 15.18; Ge52 7.80 3.33 15.17; Si53 10.69 6.86 15.91; O79 11.13 8.03 17.04; O85 10.59 5.47 16.83; H86 10.92 3.61 16.51; H87 10.54 5.69 17.77; O88 11.13 2.77 16.06; H89 10.52 5.10 14.50; H90 11.02 2.05 16.70"}, "run_times": ["search for the step's paths with the learned potential PET-MAD and D3(BJ) (90 atoms): 4,235 s on 16 vCPUs (AMD EPYC).", "starts for a second search with the learned potential PET-MAD and D3(BJ) (90 atoms): 312 s on 8 vCPUs (AMD EPYC).", "searches for saddles and their ends with a learned potential, and not DFT (90 atoms): 124 s on one shared H100.", "single points on a second search's paths with the learned potential PET-MAD and D3(BJ) (90 atoms): 77 s on 4 vCPUs (Intel Xeon).", "search for the lowest product with the learned potential PET-MAD and D3(BJ), 2 runs (87 to 90 atoms): 286 to 483 s each on 16 vCPUs (AMD EPYC, Intel Xeon).", "first guesses at the step's saddles with the learned potential PET-MAD and D3(BJ) (87 atoms): 231 s on 16 vCPUs (Intel Xeon).", "relaxations with a learned potential, and not DFT (87 atoms): 22 s on one shared H100.", "checks of the proposed structures with the learned potential PET-MAD and D3(BJ) (87 atoms): 13 s on 8 vCPUs (AMD EPYC).", "search for adsorbed complexes with the learned potential PET-MAD and D3(BJ), 2 runs (90 atoms): 1,021 to 1,134 s each on 16 vCPUs (AMD EPYC).", "single points of a molecule or a capped cluster in HSE06-D3(BJ), ωB97M-V, r²SCAN+rVV10, in a triple-zeta basis, in PySCF, 5 runs (26 to 32 atoms): 280 to 441 s each on 16 vCPUs (AMD EPYC, Intel Xeon).", "single points of a molecule or a capped cluster in HSE06-D3(BJ), ωB97M-V, r²SCAN+rVV10, in a triple-zeta basis, in PySCF, 2 runs (3 atoms): 8 to 12 s each on 8 vCPUs (AMD EPYC)."]}